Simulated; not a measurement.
{"material": "amorphous Si₅₅Mg₄₅ oxynitride with 32% N", "family": "silicate, aluminate and oxynitride glasses", "design": {"Al": 0, "Mg": 45, "Sr": 0, "La": 0, "Y": 0, "Sc": 0, "Ta": 0, "Ti": 0, "nitrogen": 32}, "nominal_atomic_percent": {"Si": 23.54, "Mg": 19.26, "O": 38.89, "N": 18.3}, "method": "A learned potential (a NEP fitted to r²SCAN) cooled 16 melts of about 401 atoms from 4026 K at 7 K/ps in LAMMPS. Anions were kept from pairing in the melts, and any percentage of N in the name is of the anions. The densities and neighbours are the potential's, at 300 K, over the 16 that stayed amorphous. The mean coordination counts the anions around a cation, which lie within 2.7 Å of Mg and 2.1 Å of Si, or 0.1 Å more for nitrogen. The neighbours are counted in the same way. The rest are means over small cells, which the potential quenched faster. r²SCAN in the DFT code relaxed the atoms without spin, in a cell whose volume the potential had set, and HSE06 was run on the result. A gap lies between a cell's highest filled and lowest empty levels at Γ, so tail and defect states count. The formation energy is from the elements' crystals and O₂ and N₂ molecules, with no correction. The quench is many orders of magnitude faster than any real melt's, and the glass has no hydrogen or pores, so a deposited film may be denser or lighter. This composition may crystallise, unmix or lose nitrogen when it is really melted.", "check_against_measurements": {"summary": "This method's density was compared with 56 measurements on bulk silicate, aluminate and oxynitride glasses, of which 23 were new after the potential's last refit. It was 4% low on average and 11% low at worst, in the only glass with Ta, and a change between two glasses was off by 3.7% (root mean square). Only one glass had Ti, and every one with nitrogen also had Mg, Sr, Sc, Y or La. The number density is the same quantity over the known mean mass, so it has the same errors. No deposited film was compared, and nor was any gap, formation energy or coordination number.", "properties": {"density": {"bar": "met", "least_change_taken_as_resolved": "8%"}, "number density": {"bar": "met", "least_change_taken_as_resolved": "8%"}}}, "density_g_per_cm3": {"mean": 2.79, "standard_error": 0.007}, "atoms_per_nm3": {"mean": 83.676, "standard_error": 0.197}, "mean_coordination": {"mean": 4.35, "standard_error": 0.011}, "formation_energy_ev_per_atom": {"mean": -2.295, "standard_error": 0.008}, "r2scan_gap_ev": {"mean": 3.39, "standard_error": 0.089}, "hse06_gap_ev": {"mean": 4.282, "standard_error": 0.09}, "each_glass_density_g_per_cm3": [2.81, 2.766, 2.801, 2.792, 2.792, 2.783, 2.722, 2.775, 2.804, 2.804, 2.765, 2.784, 2.83, 2.815, 2.778, 2.82], "neighbours": {"Mg": {"O": {"number": 3.551, "distance_angstrom": 2.098}, "N": {"number": 1.228, "distance_angstrom": 2.211}}, "Si": {"O": {"number": 2.229, "distance_angstrom": 1.654}, "N": {"number": 1.77, "distance_angstrom": 1.722}}}, "small_cells": {"asked": 6, "relaxed": 6, "with_hse06": 6, "whose_relaxation_ended_early": 0, "with_crystalline_order": 0}, "run_times": ["a learned potential's quench at 7 K/ps in LAMMPS, 4 melts to a run, 4 runs (397 to 404 atoms): 4,536 to 4,929 s each on 4 vCPUs (AMD EPYC).", "a learned potential's quench of 6 small cells in LAMMPS (77 atoms): 355 s on 4 vCPUs (AMD EPYC).", "r²SCAN relaxation, 6 runs (77 atoms): 13 to 45 s each on 16 vCPUs (AMD EPYC).", "r²SCAN single point, 6 runs (77 atoms): 5 to 9 s each on 16 vCPUs (AMD EPYC).", "HSE06 single point, 6 runs (77 atoms): 15 to 44 s each on 16 vCPUs (AMD EPYC, Intel Xeon)."]}